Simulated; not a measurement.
{"formula": "Sc3GaN", "space_group": "Pm-3m", "property": "dilute substitutional solute", "of": {"solute": "O", "on_the_site_of": "N"}, "method": {"name": "r²SCAN supercell, relaxed in a fixed cell and corrected for its strain", "program": "dft", "known_error": "In pure non-magnetic metals, plain r²SCAN missed 22 measured heats of solution by 0.13 eV on average and up to 0.5, 32 changes of volume by 0.6 Å³ and up to 3.8, with transition metals' the worst, and 18 bindings with a vacancy by 0.07 eV and up to 0.2, and all three heats at saturation were 0.3 to 0.7 eV too high; no compound was checked."}, "notes": ["One atom of O took the place of one of N in a supercell of 50 atoms that repeats every 9.8 Å, and the atoms were relaxed in the fixed cell.", "Only the kinds of vacancy beside the solute were calculated, and the host's commonest may be another."], "structure": {"cell": {"a": 4.369}, "sites": [["Sc", "3c", 0, 0.5, 0.5], ["Ga", "1a", 0, 0, 0], ["N", "1b", 0.5, 0.5, 0.5]], "relaxed_in": "r²SCAN", "starting_structure": "a calculated one, made by putting other elements into a structure from the Materials Project or the Crystallography Open Database and relaxing it with the learned potential PET-OMat"}, "values": {"replaces": "N", "heat_of_solution_from_its_element_eV": -6.68, "chemical_potential_of_the_replaced_atom_for_that_heat_from_its_element_eV": -4.81, "heat_of_solution_at_saturation_eV": 0.0, "change_of_volume_Å3_per_solute_atom": -1.8, "strongest_binding_with_a_neighbouring_vacancy_that_is_not_rare_at_that_chemical_potential_eV": 0.02, "that_vacancy_is_of": "N"}, "ground_state": {"method": "r²SCAN", "program": "dft", "energy_above_hull_meV_per_atom": 0, "magnetic_order": "none"}, "notes_on_the_results": {"notes": ["Its heat of solution on N is −6.68 eV, counted from O₂ molecules, so dissolving it gives off heat. That is for the growth of the host that favours the solute most, with a chemical potential, counted from the element at 0 K, of −4.81 eV for N, in equilibrium with elemental Sc and solid Sc₂Ga (structure by analogy). At saturation the heat on N is 0.00 eV, with chemical potentials, counted from the elements at 0 K, of −6.43 eV for O and −4.56 eV for N, in equilibrium with solid Sc₆Ga₂ON from Alexandria. That heat depends on how stable solid Sc₆Ga₂ON really is, for which only a predicted structure was used. With little or no cost even then, it may dissolve far beyond the dilute limit, or form a compound that isn't listed. The other elements' sites weren't calculated, and may be cheaper.", "Relaxing moves the nearest atoms: 6 Sc by 0.02 Å outwards. The O stays on the site, and as nearest neighbours has 6 Sc at 2.20 Å. By the cell's stress and the host's bulk modulus, each atom of O would shrink the crystal by 1.8 Å³, or 11% of a mean atom's volume. This state has no moments, and no run started with one on the solute.", "Its binding energy with a vacancy of N at 4.37 Å is 0.02 eV, which is too little to tell from none. There the O, which is on N, moves 0.02 Å away from the empty site. With other neighbours it is 0.52 eV for Sc at 2.18 Å. Each is counted from the solute and the vacancy in cells of their own, with every cell corrected for its strain. A lone vacancy takes 0.65 eV on N and 1.99 eV on Sc, in the growth for which the heat of solution is given. A kind that takes over 0.3 eV more than the cheapest is rare, and its binding doesn't count. The binding of 0.02 eV is counted from cells with net moments of 2.5 μB for the pair, 0.0 for the lone vacancy and 0.0 for the lone O, which the real crystal may lack.", "No site between the atoms was calculated. Each cell was relaxed again after the O, or a lone vacancy's neighbour, had been pushed 0.3 Å off its place, so that no symmetry could hold it. That gained no more than 0.02 eV. A lower form may still have been missed. Zero-point motion and the entropy of vibrations are left out."]}, "run_times": {"this_property": ["Choice of a supercell: 3 s on 16 vCPUs (AMD EPYC).", "r²SCAN single point, 3 runs (5 atoms, 1,800 k-points): 73 to 77 s each on 4 vCPUs (Intel Xeon), summing to 3.8 min.", "r²SCAN single point, 10 runs: from 67 s (50 atoms, 3×3×3 k-mesh, spin-polarised) to 17 min (49 atoms, 180 k-points, spin-polarised) on 16 vCPUs, summing to 46 min.", "r²SCAN relaxation in a fixed cell, 16 runs (3×3×3 k-mesh): from 43 s (50 atoms, 4 steps) to 6.8 min (49 atoms, spin-polarised, 5 steps) on 16 vCPUs, summing to 27 min.", "Together these used 20 vCPU-hours.", "Its runs, timed or not, include those on the perfect crystal, but not any shared ones behind its elements' energies and its competing phases."]}}